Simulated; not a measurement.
{"formula": "Hf6CoZn5", "space_group": "Immm", "property": "magnetic ground state among collinear orders", "method": {"name": "r²SCAN", "program": "dft", "known_error": "On metals of V to Ni other than oxides and halides in our tests, it told rightly whether a magnet has a net moment or is an antiferromagnet in 82 of 96, made strong magnets' net moments 14% too large on average, and gave moments to 13 of 22 that have no magnetic order. Its competing phases and elements may have used any of our builds. Put on one zero, their energies agreed within 0.13 meV per atom in nine of ten, but about one magnetic run in fifty ended in another state."}, "notes": ["The moments are spins alone, and a site's is that within a sphere whose radius is about 0.4 of its atom's shortest bond.", "A label such as Hf1 counts that element's sites, in the structure's order.", "The values with spin–orbit coupling rest on a further run, with no atom moved and the spins started along c. All the others leave it out.", "r²SCAN puts the magnetic metals Cr, Fe and Co too low in energy beside many of their compounds, so one that has been made can seem unstable, most of all where that element is among its competing phases.", "Plain r²SCAN's moments in the antiferromagnetic metals that we tested were about right where the measured ones are large, but 1 to 2 μB too high where those are about 2 μB or less. Plain r²SCAN also gives moments, small or large, to many metals that have no magnetic order."], "caution": "Some of these results are doubtful; see the notes after them.", "structure": {"cell": {"a": 4.623, "b": 6.529, "c": 13.841}, "sites": [["Hf", "4g", 0, 0.2436, 0], ["Hf", "8l", 0, 0.2536, 0.336], ["Co", "2b", 0, 0.5, 0.5], ["Zn", "2c", 0.5, 0.5, 0], ["Zn", "4i", 0, 0, 0.1687], ["Zn", "4j", 0.5, 0, 0.3334]], "relaxed_in": "r²SCAN", "starting_structure": "a calculated one from the Alexandria database"}, "values": {"magnetic_order": "antiferromagnetic", "kind_of_order_is_decided_in_this_method": true, "net_moment_μB_per_formula_unit": 0.0, "site_moments_μB": {"Hf1": [0.07, -0.07], "Hf2": [0.04, -0.04], "Co": [1.73, -1.73]}, "with_spin_orbit": {"sizes_of_spin_moments_μB": {"Co": 1.72}}, "without_it_on_the_same_k_points": {"sizes_of_spin_moments_μB": {"Co": 1.73}}, "list_of_orders": [{"order": "the ground state's order (spins opposed in none of the Co–Co pairs at 4.62 Å, all at 6.54 Å and half at 7.99 Å)", "energy_meV_per_magnetic_atom": -15.6}, {"order": "spins opposed in all of the Co–Co pairs at 4.62 Å, all at 6.54 Å and half at 7.99 Å", "energy_meV_per_magnetic_atom": -12.1}, {"order": "spins opposed in all of the Co–Co pairs at 4.62 Å, none at 6.54 Å and half at 7.99 Å", "energy_meV_per_magnetic_atom": -9.0}, {"order": "spins opposed in none of the Co–Co pairs at 4.62 Å, none at 6.54 Å and all at 7.99 Å", "energy_meV_per_magnetic_atom": -7.6}, {"order": "parallel spins", "energy_meV_per_magnetic_atom": 0}]}, "ground_state": {"method": "r²SCAN", "program": "dft", "energy_above_hull_meV_per_atom": 23}, "notes_on_the_results": {"notes": ["By their coarse meshes of k-points, the list's energies can be several meV off.", "Spins are parallel out to 4.62 Å, and opposed in all of the Co–Co pairs at 6.53 Å and in 2/3 at 8.00 Å. The spins form alternating (011) layers, 5.9 Å apart.", "This is the lowest state found from six collinear starts. The list's distances and energies, per Co, are from rougher runs with fewer k-points, on the structure relaxed from parallel spins. With the two compared states relaxed and with the full k-points, this state lies 15.0 meV per Co below parallel spins. The list leaves out the state without moments, which lies at +614."]}}